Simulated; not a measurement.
{"formula": "K3Ti(O2)2F3", "space_group": "Cmcm", "property": "relaxed structure and formation energy", "method": {"name": "r²SCAN", "program": "dft", "known_error": "On oxides and halides in our tests, it missed measured formation enthalpies by 0.07 eV per atom and volumes by 1% on average. Its competing phases and elements may have used one too. Put on one zero, their energies agreed within 0.13 meV per atom in nine of ten, but about one magnetic run in fifty ended in another state."}, "notes": ["A learned potential took the relaxation's first steps, and DFT finished it. No distortion of lower symmetry was looked for, except any that an order of spins or orbitals brings, so the crystal may be unstable against one.", "The hull is built from a list of measured and predicted phases of these elements, in the same method. Most of those were relaxed by a learned potential and then loosely by DFT, which in a few left the potential's cell as it was.", "In our tests the cohesive energies of 22 transition metals missed by 0.4 eV per atom on average, and a compound carries its elements' errors in proportion.", "A label such as K1 counts that element's sites, in the structure's order.", "The formation energy is relative to bcc K, ω-Ti (lower in r²SCAN than its usual form), O₂ molecules and F₂ molecules.", "Our list of phases has no other structure of this formula, so none was compared.", "In a wide-gap oxide of Ti, V, Nb, Ta, Mo or W, the gap in r²SCAN is typically 0 to 15% below the measured edge of absorption, by our tests."], "values": {"formation_energy_eV_per_atom": -2.455, "energy_above_hull_meV_per_atom": 68, "cohesive_energy_eV_per_atom": 4.39, "band_gap_eV": 3.09, "gap_is_direct": true, "least_direct_gap_eV": 3.09, "density_g_per_cm3": 2.81, "volume_Å3_per_atom": 15.39, "magnetic_order": "none", "dimensions_of_bonding": 3, "is_polar": false, "nearest_neighbours_Å": {"O–O": 1.47, "Ti–O": 1.9, "Ti–F": 1.94, "K–F": 2.54, "K–O": 2.64}, "neighbours": {"K1": "3 F (2 at 2.54 and 1 at 2.60 Å) and 4 O (2 at 2.64 and 2 at 2.75 Å) [distorted KF₃O₄ pentagonal bipyramid]", "K2": "6 O (2 at 2.71, 2 at 3.05 and 2 at 3.09 Å) and 4 F (2 at 2.73 and 2 at 2.91 Å)", "Ti": "4 O (2 at 1.90 and 2 at 1.97 Å) and 3 F (2 at 1.94 and 1 at 1.98 Å)", "O1": "1 O at 1.47 Å, 1 Ti at 1.90 Å (O–O–Ti 70°) and 3 K (1 at 2.64 and 2 at 2.71 Å)", "O2": "1 O at 1.47 Å, 1 Ti at 1.97 Å (O–O–Ti 65°) and 5 K (1 at 2.75, 2 at 3.05 and 2 at 3.09 Å)", "F1": "1 Ti at 1.98 Å and 5 K (1 at 2.60 and 4 at 2.91 Å)", "F2": "1 Ti at 1.94 Å and 3 K (1 at 2.54 and 2 at 2.73 Å)"}, "shortest_distances_of_other_pairs_Å": {"K–Ti": 3.61, "K–K": 3.77}, "lowest_mixture_of_other_formulas": [{"formula": "KF", "space_group": "Fm-3m", "share_of_atoms": 0.442, "formation_energy_eV_per_atom": -2.929, "structure_is_from": "the Materials Project"}, {"formula": "K2Ti6O13", "space_group": "C2/m", "share_of_atoms": 0.273, "formation_energy_eV_per_atom": -3.199, "structure_is_from": "the Materials Project"}, {"formula": "O2", "space_group": "C2/m", "share_of_atoms": 0.182, "formation_energy_eV_per_atom": -0.028, "structure_is_from": "the Materials Project"}, {"formula": "K2TiOF4", "space_group": "Pbcn", "share_of_atoms": 0.104, "formation_energy_eV_per_atom": -3.39, "structure_is_from": "the Materials Project"}], "energy_above_that_mixture_meV_per_atom": 68}, "measured": ["Measured at 120 K, in space group Cmc2_1: a = 9.291 Å, b = 8.213 Å and c = 8.829 Å (Zhurnal Neorganicheskoi Khimii 39, 887, 1994; COD 1536362). The relaxed volume is 0.5% larger. The relaxed crystal is more symmetric than the measured one: its cell's shape differs by strains of up to 0.4%, and its atoms are displaced by up to 0.07 Å.", "Measured on K3TiO4F3 (Cmc21): volume 15.58 Å³/atom (diffraction).", "Measured on K3TiO4F3 (Cmc21): volume 15.31 Å³/atom (diffraction)."], "structure": {"cell": {"a": 9.348, "b": 8.199, "c": 8.837}, "sites": [["K", "4c", 0, 0.2018, 0.25], ["K", "8e", 0.2983, 0, 0], ["Ti", "4c", 0, 0.7608, 0.25], ["O", "8g", 0.1445, 0.9246, 0.25], ["O", "8g", 0.2111, 0.7627, 0.25], ["F", "4c", 0, 0.5191, 0.25], ["F", "8f", 0, 0.2613, 0.5319]], "relaxed_in": "r²SCAN", "before_relaxation": {"source": "a measured one from the Crystallography Open Database", "space_group": "Cmc2_1", "cell": {"a": 9.291, "b": 8.213, "c": 8.829}, "sites": [["K", "4a", 0, 0.2059, 0], ["K", "8b", 0.2033, 0.4987, 0.2512], ["Ti", "4a", 0, 0.2382, 0.5004], ["O", "8b", 0.1434, 0.0743, 0.5057], ["O", "8b", 0.2108, 0.2384, 0.4937], ["F", "4a", 0, 0.2538, 0.2845], ["F", "4a", 0, 0.2649, 0.7205], ["F", "4a", 0, 0.4784, 0.4947]]}}, "notes_on_the_results": {"notes": ["The crystal's relaxation began in space group Cmc2_1 with 22 atoms in the primitive cell, and ended within 0.03 Å of the higher symmetry of space group Cmcm.", "The relaxed crystal is itself among the listed phases, one from the Materials Project, and the Materials Project or the COD lists a sample in its space group.", "No moments survive from a start with parallel spins.", "The band gap is direct, at the zone-boundary point k = (1, 0, 0). Here k is in the reciprocal axes of the conventional cell."]}, "run_times": {"relaxation_and_ground_state": ["r²SCAN single point, 2 runs (22 atoms): 19 s (108 k-points) and 35 s (32 k-points, spin-polarised) on 4 vCPUs (AMD EPYC).", "r²SCAN relaxation (22 atoms, 32 k-points, 8 steps): 17 s on 16 vCPUs (AMD EPYC).", "r²SCAN single point with band energies (22 atoms, 32 k-points, bands at 58 k-points): 18 s on 16 vCPUs (AMD EPYC).", "r²SCAN single point with band energies, 2 runs (22 atoms, 32 k-points): 13 s (bands at 19 k-points) and 16 s (bands at 13 k-points) on 4 vCPUs (AMD EPYC).", "Together these used 15 vCPU-minutes."]}}